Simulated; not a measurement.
{"formula": "Ca4Mn3SbO12", "space_group": "P-1", "property": "band gap", "method": {"name": "HSE06, without phonons or spin–orbit coupling", "program": "dft", "known_error": "In our tests HSE06 and r²SCAN disagreed on which magnets are half-metals, as on Co₂MnSi and Co₂FeSi, and we have no test of one spin's gap against measurement."}, "notes": ["HSE06 exaggerates a metal's splitting of the spins, and can make a half-metal of one that really has no such gap, or no moments.", "The calculation keeps the crystal's symmetry, so it could miss a gap that needs orbitals or charges to order, or atoms to pair.", "The remaining notes are on the crystal's structure and ground state.", "r²SCAN+U can choose the wrong magnetic order, or give one to a crystal that really has none."], "caution": "The crystal's structure or ground state is in some doubt; see the notes after the results.", "values": {"band_gap_eV": 0.0, "gap_of_one_spin_eV": 3.75, "sizes_of_the_largest_moments_within_atomic_spheres_μB": {"Mn": 3.1}}, "structure": {"cell": {"a": 5.336, "b": 5.403, "c": 7.62, "alpha": 90.07, "beta": 90.09, "gamma": 89.98}, "sites": [["Ca", "2i", 0.01, 0.5465, 0.7664], ["Ca", "2i", 0.4936, 0.0375, 0.7674], ["Mn", "1a", 0, 0, 0], ["Mn", "1b", 0, 0, 0.5], ["Mn", "1e", 0.5, 0.5, 0], ["Sb", "1h", 0.5, 0.5, 0.5], ["O", "2i", 0.0746, 0.0186, 0.2524], ["O", "2i", 0.1988, 0.2949, 0.5439], ["O", "2i", 0.216, 0.286, 0.964], ["O", "2i", 0.287, 0.7836, 0.9639], ["O", "2i", 0.2958, 0.7991, 0.5446], ["O", "2i", 0.4209, 0.5191, 0.2482]], "relaxed_in": "r²SCAN+U (U = 1.7 eV on Mn)", "starting_structure": "a calculated one from the Materials Project"}, "ground_state": {"method": "r²SCAN+U", "program": "dft", "energy_above_hull_meV_per_atom": 18, "band_gap_eV": 0.0, "band_gap_with_spin_orbit_eV": 0.0, "magnetic_order": "ferromagnetic"}, "notes_on_the_results": {"notes": ["It is a half-metal in HSE06: the minority spin has a gap of 3.75 eV, with the Fermi level about 2.3 eV above the gap's lower edge.", "In r²SCAN+U it is a half-metal too.", "The remaining notes are on the crystal's structure and ground state.", "The ground state's Fermi level lies about 0.7 eV above a gap of about 0.7 eV, with 1 electron between them for every 20 atoms.", "The crystal comes out as a metal with its U, which suits insulators: a U favours moments, and an order of charges or orbitals that would open a gap can be missed."]}, "run_times": {"this_property": ["HSE06 single point with band energies, 2 runs (20 atoms, 64 k-points, bands at 6 k-points, spin-polarised): 8.9 to 14 min each on 16 vCPUs.", "PBEsol+U single point, 6 runs (20 atoms, 12 k-points, spin-polarised): 6 to 24 s each on 4 vCPUs, summing to 83 s.", "PBEsol+U search for the lowest filling of the orbitals (20 atoms, 12 k-points, spin-polarised, light settings): 1.7 min on 4 vCPUs (Intel Xeon 6975P-C).", "Together these used 6.3 vCPU-hours."]}}